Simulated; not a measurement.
{"series": "On amorphous HfO₂ with 6.7 F per nm², one Hf atom takes one hfac after another", "what_changes": "their number", "about": "These values are gathered from the members' own records, and the series may have further members that aren't given here. A pair of members is compared in the methods that have both. The methods disagree on it if two put it in opposite orders, each by more than any stated margin, and it's otherwise too close to tell if one is within that margin. Signs are counted likewise. A percentage is null where the mean size is within the margin. Agreement between methods doesn't show that they're right.", "quantities": [{"quantity": "the energy to take up the last ligand from its acid, in eV", "methods_and_checks": ["A model of a step in thermal atomic layer etching. Materials and reagents are varied systematically, so this pair needn't be a known or workable etch. Each value is the energy of its equation's right side less the left, so a large positive one is a very unfavourable step. What isn't in square brackets is a gas. Each gas is the one written molecule, though some would condense or form dimers, as those of Al and Ga do strongly. Plane-wave PAW DFT, with no zero-point terms. Learned potentials proposed the structures, r²SCAN+rVV10 converged them, and any other method is a single point on those. RPBE has no dispersion term, so can put a state that dispersion binds, as it does a large adsorbed molecule, far too high. This sort missed our check against the temperatures at which chlorosilanes and TiCl₄ begin to etch fluoride powders, which tests only an order. Over 17 cases, the energy of an atom's whole removal from one flat face in r²SCAN+rVV10 put 28 of 38 like pairs (74%) in the measured order, where the mark was 75% and chance gives 50%. Those cases rest on seven slabs, and no other ligand or sort of surface was tested. With two or more ligands on the atom, one search alone can miss a far lower form. "], "members": [{"member": "1", "note": "[surface] + Hhfac → [Hf with 1 hfac] + HF. It starts from a rebuilt surface, 0.21 eV below the prepared one in r²SCAN+rVV10, in which the Hf atom has 5 F and 1 O as neighbours. An O and an F beside that atom have traded sites. With 1 hfac, 1 of the surface's own O has changed site. That state's energy includes this, on which the methods can differ much. hfac is hexafluoroacetylacetonate. The whole face can rebuild to a lower form. Its own record lists a doubt.", "r²SCAN+rVV10": -0.35, "HSE06-D3(BJ)": -0.19, "rev-vdW-DF2": 0.02, "RPBE": 1.34, "ωB97M-V": -0.5}, {"member": "2", "note": "[Hf with 1 hfac] + Hhfac → [Hf with 2 hfac] + HF. It starts from a rebuilt surface, 0.21 eV below the prepared one in r²SCAN+rVV10, in which the Hf atom has 5 F and 1 O as neighbours. An O and an F beside that atom have traded sites. With 1 hfac, 1 of the surface's own O has changed site. That state's energy includes this, on which the methods can differ much. With 2 hfac, 1 of the surface's own O has changed site. That state's energy includes this, on which the methods can differ much. hfac is hexafluoroacetylacetonate. The whole face can rebuild to a lower form. Its own record lists a doubt.", "r²SCAN+rVV10": -0.21, "HSE06-D3(BJ)": -0.14, "rev-vdW-DF2": -0.04, "RPBE": 0.88, "ωB97M-V": -0.24}, {"member": "3", "note": "[Hf with 2 hfac] + Hhfac → [Hf with 3 hfac] + HF. It starts from a rebuilt surface, 0.21 eV below the prepared one in r²SCAN+rVV10, in which the Hf atom has 5 F and 1 O as neighbours. An O and an F beside that atom have traded sites. With 2 hfac, 1 of the surface's own O has changed site. That state's energy includes this, on which the methods can differ much. With 3 hfac, 1 of the surface's own O has changed site. That state's energy includes this, on which the methods can differ much. hfac is hexafluoroacetylacetonate. By a learned potential, the surface with 3 hfac on its Hf atom and 3 F fewer is metastable by about 0.7 eV. The whole face can rebuild to a lower form. Its own record lists a doubt.", "r²SCAN+rVV10": -0.03, "HSE06-D3(BJ)": 0.05, "rev-vdW-DF2": 0.1, "RPBE": 0.96, "ωB97M-V": -0.03}, {"member": "4", "note": "[Hf with 3 hfac] + Hhfac → [Hf with 4 hfac] + HF. It starts from a rebuilt surface, 0.21 eV below the prepared one in r²SCAN+rVV10, in which the Hf atom has 5 F and 1 O as neighbours. An O and an F beside that atom have traded sites. With 3 hfac, 1 of the surface's own O has changed site. That state's energy includes this, on which the methods can differ much. With 4 hfac, 2 of the surface's own O have changed site. That state's energy includes this, on which the methods can differ much. hfac is hexafluoroacetylacetonate. By a learned potential, the surface with 3 hfac on its Hf atom and 3 F fewer is metastable by about 0.7 eV. The whole face can rebuild to a lower form. Its own record lists a doubt.", "r²SCAN+rVV10": 0.86, "HSE06-D3(BJ)": 1.34, "rev-vdW-DF2": 1.26, "RPBE": 3.65, "ωB97M-V": 0.62}], "agreement": {"margin": 0.03, "all methods but RPBE": {"on_each_member's_sign": {"agree": 2, "disagree": 0, "too_close_to_tell": 2}, "on_each_pair's_order": {"agree": 5, "disagree": 1}}, "all methods": {"on_each_member's_sign": {"agree": 1, "disagree": 2, "too_close_to_tell": 1}, "on_each_pair's_order": {"agree": 4, "disagree": 2}}, "HSE06-D3(BJ) against r²SCAN+rVV10": {"on_each_member's_sign": {"agree": 3, "disagree": 0, "too_close_to_tell": 1}, "on_each_pair's_order": {"agree": 6, "disagree": 0}, "mean_difference": 0.198, "mean_absolute_difference_as_percent_of_the_mean_size": 54.5, "mean_absolute_difference_in_changes_between_members_as_percent_of_their_mean_size": 34.4}, "rev-vdW-DF2 against r²SCAN+rVV10": {"on_each_member's_sign": {"agree": 2, "disagree": 0, "too_close_to_tell": 2}, "on_each_pair's_order": {"agree": 5, "disagree": 1}, "mean_difference": 0.268, "mean_absolute_difference_as_percent_of_the_mean_size": 73.8, "mean_absolute_difference_in_changes_between_members_as_percent_of_their_mean_size": 26.5}, "ωB97M-V against r²SCAN+rVV10": {"on_each_member's_sign": {"agree": 3, "disagree": 0, "too_close_to_tell": 1}, "on_each_pair's_order": {"agree": 6, "disagree": 0}, "mean_difference": -0.105, "mean_absolute_difference_as_percent_of_the_mean_size": 29.0, "mean_absolute_difference_in_changes_between_members_as_percent_of_their_mean_size": 22.0}, "RPBE against r²SCAN+rVV10": {"on_each_member's_sign": {"agree": 1, "disagree": 2, "too_close_to_tell": 1}, "on_each_pair's_order": {"agree": 4, "disagree": 2}, "mean_difference": 1.64, "mean_absolute_difference_as_percent_of_the_mean_size": 452.4, "mean_absolute_difference_in_changes_between_members_as_percent_of_their_mean_size": 157.5}}}, {"quantity": "the energy for the atom to leave with its ligands, in eV", "methods_and_checks": ["A model of a step in thermal atomic layer etching. Materials and reagents are varied systematically, so this pair needn't be a known or workable etch. Each value is the energy of its equation's right side less the left, so a large positive one is a very unfavourable step. What isn't in square brackets is a gas. Each gas is the one written molecule, though some would condense or form dimers, as those of Al and Ga do strongly. Plane-wave PAW DFT, with no zero-point terms. Learned potentials proposed the structures, r²SCAN+rVV10 converged them, and any other method is a single point on those. RPBE has no dispersion term, so can put a state that dispersion binds, as it does a large adsorbed molecule, far too high. This sort missed our check against the temperatures at which chlorosilanes and TiCl₄ begin to etch fluoride powders, which tests only an order. Over 17 cases, the energy of an atom's whole removal from one flat face in r²SCAN+rVV10 put 28 of 38 like pairs (74%) in the measured order, where the mark was 75% and chance gives 50%. Those cases rest on seven slabs, and no other ligand or sort of surface was tested. With two or more ligands on the atom, one search alone can miss a far lower form. "], "members": [{"member": "1", "note": "[Hf with 1 hfac] → [vacancy] + HfF₃(hfac). It starts from a rebuilt surface, 0.21 eV below the prepared one in r²SCAN+rVV10, in which the Hf atom has 5 F and 1 O as neighbours. An O and an F beside that atom have traded sites. With 1 hfac, 1 of the surface's own O has changed site. That state's energy includes this, on which the methods can differ much. Around the vacancy, 1 of the surface's own O has changed site. That state's energy includes this, on which the methods can differ much. The whole face can rebuild to a lower form. Its own record lists a doubt.", "r²SCAN+rVV10": 4.74, "HSE06-D3(BJ)": 4.34, "rev-vdW-DF2": 3.6, "RPBE": 0.83, "ωB97M-V": 4.99}, {"member": "2", "note": "[Hf with 2 hfac] → [vacancy] + HfF₂(hfac)₂. It starts from a rebuilt surface, 0.21 eV below the prepared one in r²SCAN+rVV10, in which the Hf atom has 5 F and 1 O as neighbours. An O and an F beside that atom have traded sites. With 2 hfac, 1 of the surface's own O has changed site. That state's energy includes this, on which the methods can differ much. Around the vacancy, 1 of the surface's own O has changed site. That state's energy includes this, on which the methods can differ much. The whole face can rebuild to a lower form. Its own record lists a doubt.", "r²SCAN+rVV10": 4.55, "HSE06-D3(BJ)": 4.15, "rev-vdW-DF2": 3.36, "RPBE": 0.07, "ωB97M-V": 4.77}, {"member": "3", "note": "[Hf with 3 hfac] → [vacancy] + HfF(hfac)₃. It starts from a rebuilt surface, 0.21 eV below the prepared one in r²SCAN+rVV10, in which the Hf atom has 5 F and 1 O as neighbours. An O and an F beside that atom have traded sites. With 3 hfac, 1 of the surface's own O has changed site. That state's energy includes this, on which the methods can differ much. Around the vacancy, 1 of the surface's own O has changed site. That state's energy includes this, on which the methods can differ much. By a learned potential, the surface with 3 hfac on its Hf atom and 3 F fewer is metastable by about 0.7 eV. The whole face can rebuild to a lower form. Its own record lists a doubt.", "r²SCAN+rVV10": 4.51, "HSE06-D3(BJ)": 4.09, "rev-vdW-DF2": 3.3, "RPBE": -0.38, "ωB97M-V": 4.67}, {"member": "4", "note": "[Hf with 4 hfac] → [vacancy] + Hf(hfac)₄. It starts from a rebuilt surface, 0.21 eV below the prepared one in r²SCAN+rVV10, in which the Hf atom has 5 F and 1 O as neighbours. An O and an F beside that atom have traded sites. With 4 hfac, 2 of the surface's own O have changed site. That state's energy includes this, on which the methods can differ much. Around the vacancy, 1 of the surface's own O has changed site. That state's energy includes this, on which the methods can differ much. By a learned potential, the surface with 4 hfac on its Hf atom and 4 F fewer is metastable by about 0.5 eV. The whole face can rebuild to a lower form. Its own record lists a doubt.", "r²SCAN+rVV10": 3.53, "HSE06-D3(BJ)": 2.68, "rev-vdW-DF2": 1.99, "RPBE": -3.55, "ωB97M-V": 3.85}], "agreement": {"margin": 0.03, "all methods but RPBE": {"on_each_member's_sign": {"agree": 4, "disagree": 0}, "on_each_pair's_order": {"agree": 6, "disagree": 0}}, "all methods": {"on_each_member's_sign": {"agree": 2, "disagree": 2}, "on_each_pair's_order": {"agree": 6, "disagree": 0}}, "HSE06-D3(BJ) against r²SCAN+rVV10": {"on_each_member's_sign": {"agree": 4, "disagree": 0}, "on_each_pair's_order": {"agree": 6, "disagree": 0}, "mean_difference": -0.517, "mean_absolute_difference_as_percent_of_the_mean_size": 11.9, "mean_absolute_difference_in_changes_between_members_as_percent_of_their_mean_size": 37.3}, "rev-vdW-DF2 against r²SCAN+rVV10": {"on_each_member's_sign": {"agree": 4, "disagree": 0}, "on_each_pair's_order": {"agree": 6, "disagree": 0}, "mean_difference": -1.27, "mean_absolute_difference_as_percent_of_the_mean_size": 29.3, "mean_absolute_difference_in_changes_between_members_as_percent_of_their_mean_size": 33.2}, "ωB97M-V against r²SCAN+rVV10": {"on_each_member's_sign": {"agree": 4, "disagree": 0}, "on_each_pair's_order": {"agree": 6, "disagree": 0}, "mean_difference": 0.238, "mean_absolute_difference_as_percent_of_the_mean_size": 5.5, "mean_absolute_difference_in_changes_between_members_as_percent_of_their_mean_size": 13.9}, "RPBE against r²SCAN+rVV10": {"on_each_member's_sign": {"agree": 2, "disagree": 2}, "on_each_pair's_order": {"agree": 6, "disagree": 0}, "mean_difference": -5.09, "mean_absolute_difference_as_percent_of_the_mean_size": 117.5, "mean_absolute_difference_in_changes_between_members_as_percent_of_their_mean_size": 270.3}}}, {"quantity": "the energy of the whole removal from this site, in eV", "methods_and_checks": ["A model of a step in thermal atomic layer etching. Materials and reagents are varied systematically, so this pair needn't be a known or workable etch. Each value is the energy of its equation's right side less the left, so a large positive one is a very unfavourable step. What isn't in square brackets is a gas. Each gas is the one written molecule, though some would condense or form dimers, as those of Al and Ga do strongly. Plane-wave PAW DFT, with no zero-point terms. Learned potentials proposed the structures, r²SCAN+rVV10 converged them, and any other method is a single point on those. RPBE has no dispersion term, so can put a state that dispersion binds, as it does a large adsorbed molecule, far too high. This sort missed our check against the temperatures at which chlorosilanes and TiCl₄ begin to etch fluoride powders, which tests only an order. Over 17 cases, the energy of an atom's whole removal from one flat face in r²SCAN+rVV10 put 28 of 38 like pairs (74%) in the measured order, where the mark was 75% and chance gives 50%. Those cases rest on seven slabs, and no other ligand or sort of surface was tested. With two or more ligands on the atom, one search alone can miss a far lower form. "], "members": [{"member": "1", "note": "[surface] + Hhfac → [vacancy] + HfF₃(hfac) + HF. It starts from a rebuilt surface, 0.21 eV below the prepared one in r²SCAN+rVV10, in which the Hf atom has 5 F and 1 O as neighbours. An O and an F beside that atom have traded sites. Around the vacancy, 1 of the surface's own O has changed site. That state's energy includes this, on which the methods can differ much. The whole face can rebuild to a lower form. Its own record lists a doubt.", "r²SCAN+rVV10": 4.4, "HSE06-D3(BJ)": 4.15, "rev-vdW-DF2": 3.62, "RPBE": 2.17, "ωB97M-V": 4.49}, {"member": "2", "note": "[surface] + 2 Hhfac → [vacancy] + HfF₂(hfac)₂ + 2 HF. It starts from a rebuilt surface, 0.21 eV below the prepared one in r²SCAN+rVV10, in which the Hf atom has 5 F and 1 O as neighbours. An O and an F beside that atom have traded sites. Around the vacancy, 1 of the surface's own O has changed site. That state's energy includes this, on which the methods can differ much. The whole face can rebuild to a lower form. Its own record lists a doubt.", "r²SCAN+rVV10": 4.0, "HSE06-D3(BJ)": 3.82, "rev-vdW-DF2": 3.34, "RPBE": 2.29, "ωB97M-V": 4.03}, {"member": "3", "note": "[surface] + 3 Hhfac → [vacancy] + HfF(hfac)₃ + 3 HF. It starts from a rebuilt surface, 0.21 eV below the prepared one in r²SCAN+rVV10, in which the Hf atom has 5 F and 1 O as neighbours. An O and an F beside that atom have traded sites. Around the vacancy, 1 of the surface's own O has changed site. That state's energy includes this, on which the methods can differ much. The whole face can rebuild to a lower form. Its own record lists a doubt.", "r²SCAN+rVV10": 3.92, "HSE06-D3(BJ)": 3.81, "rev-vdW-DF2": 3.38, "RPBE": 2.79, "ωB97M-V": 3.9}, {"member": "4", "note": "[surface] + 4 Hhfac → [vacancy] + Hf(hfac)₄ + 4 HF. It starts from a rebuilt surface, 0.21 eV below the prepared one in r²SCAN+rVV10, in which the Hf atom has 5 F and 1 O as neighbours. An O and an F beside that atom have traded sites. Around the vacancy, 1 of the surface's own O has changed site. That state's energy includes this, on which the methods can differ much. The whole face can rebuild to a lower form. Its own record lists a doubt.", "r²SCAN+rVV10": 3.8, "HSE06-D3(BJ)": 3.74, "rev-vdW-DF2": 3.34, "RPBE": 3.28, "ωB97M-V": 3.69}], "agreement": {"margin": 0.03, "all methods but RPBE": {"on_each_member's_sign": {"agree": 4, "disagree": 0}, "on_each_pair's_order": {"agree": 4, "disagree": 1, "too_close_to_tell": 1}}, "all methods": {"on_each_member's_sign": {"agree": 4, "disagree": 0}, "on_each_pair's_order": {"agree": 0, "disagree": 6}}, "HSE06-D3(BJ) against r²SCAN+rVV10": {"on_each_member's_sign": {"agree": 4, "disagree": 0}, "on_each_pair's_order": {"agree": 5, "disagree": 0, "too_close_to_tell": 1}, "mean_difference": -0.15, "mean_absolute_difference_as_percent_of_the_mean_size": 3.7, "mean_absolute_difference_in_changes_between_members_as_percent_of_their_mean_size": 34.0}, "rev-vdW-DF2 against r²SCAN+rVV10": {"on_each_member's_sign": {"agree": 4, "disagree": 0}, "on_each_pair's_order": {"agree": 4, "disagree": 1, "too_close_to_tell": 1}, "mean_difference": -0.61, "mean_absolute_difference_as_percent_of_the_mean_size": 15.1, "mean_absolute_difference_in_changes_between_members_as_percent_of_their_mean_size": 57.4}, "ωB97M-V against r²SCAN+rVV10": {"on_each_member's_sign": {"agree": 4, "disagree": 0}, "on_each_pair's_order": {"agree": 6, "disagree": 0}, "mean_difference": -0.0025, "mean_absolute_difference_as_percent_of_the_mean_size": 1.6, "mean_absolute_difference_in_changes_between_members_as_percent_of_their_mean_size": 34.6}, "RPBE against r²SCAN+rVV10": {"on_each_member's_sign": {"agree": 4, "disagree": 0}, "on_each_pair's_order": {"agree": 0, "disagree": 6}, "mean_difference": -1.4, "mean_absolute_difference_as_percent_of_the_mean_size": 34.7, "mean_absolute_difference_in_changes_between_members_as_percent_of_their_mean_size": 303.7}}}]}